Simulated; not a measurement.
{"formula": "TiCoNiIn", "space_group": "F-43m", "property": "relaxed structure and formation energy", "method": {"name": "r²SCAN", "program": "dft", "known_error": "On magnetic metals in our tests, it missed measured formation enthalpies by 0.08 eV per atom and volumes by 2% on average. Its competing phases and elements may have used any of our builds. Put on one zero, their energies agreed within 0.13 meV per atom in nine of ten, but about one magnetic run in fifty ended in another state."}, "notes": ["A learned potential took the relaxation's first steps, and DFT finished it. No distortion of lower symmetry was looked for, except any that an order of spins or orbitals brings, so the crystal may be unstable against one.", "The hull is built from a list of measured and predicted phases of these elements, in the same method. Most of those were relaxed by a learned potential and then loosely by DFT, which in a few left the potential's cell as it was.", "In our tests the cohesive energies of 22 transition metals missed by 0.4 eV per atom on average, and a compound carries its elements' errors in proportion.", "The states at the Fermi level are averaged over about 0.1 eV.", "Our list of phases has no other structure of this formula, so none was compared.", "r²SCAN puts the magnetic metals Cr, Fe and Co too low in energy beside many of their compounds, so one that has been made can seem unstable, most of all where that element is among its competing phases. In our tests, the formation energies of CoSb, Co₂P, Zr₂Co, HfCo₂, FeGe, FeSi and Cr₃Si lay about 0.1 to 0.2 eV per atom above measured ones, but those of Pt's alloys with Cr or Fe (CrPt₃, FePt, FePt₃ and Fe₃Pt) lay about as far below.", "r²SCAN can give a metal moments that are too large, or that the real one lacks, and can choose the wrong order."], "structure": {"cell": {"a": 6.091}, "sites": [["Ti", "4a", 0, 0, 0], ["Co", "4c", 0.25, 0.25, 0.25], ["Ni", "4d", 0.75, 0.75, 0.75], ["In", "4b", 0.5, 0.5, 0.5]], "relaxed_in": "r²SCAN", "before_relaxation": {"source": "a calculated one from the Open Quantum Materials Database", "space_group": "F-43m", "cell": {"a": 6.099}, "sites": [["Ti", "4a", 0, 0, 0], ["Co", "4c", 0.25, 0.25, 0.25], ["Ni", "4d", 0.75, 0.75, 0.75], ["In", "4b", 0.5, 0.5, 0.5]]}}, "values": {"formation_energy_eV_per_atom": -0.33, "energy_above_hull_meV_per_atom": 10, "cohesive_energy_eV_per_atom": 4.45, "band_gap_eV": 0.0, "states_at_fermi_level_per_eV_per_atom": 0.26, "unenhanced_sommerfeld_coefficient_mJ_per_K2_per_mol_of_atoms": 0.62, "density_g_per_cm3": 8.24, "volume_Å3_per_atom": 14.12, "magnetic_order": "ferromagnetic", "kind_of_order_is_decided_in_this_method": true, "net_moment_μB_per_formula_unit": 1.98, "dimensions_of_bonding": 3, "is_polar": false, "nearest_neighbours_Å": {"Co–In": 2.64, "Ti–Co": 2.64, "Ti–Ni": 2.64}, "neighbours": {"Ti": "4 Co at 2.64 Å, 4 Ni at 2.64 Å and 6 In at 3.05 Å", "Co": "4 Ti at 2.64 Å, 4 In at 2.64 Å and 6 Ni at 3.05 Å", "Ni": "4 Ti at 2.64 Å, 4 In at 2.64 Å and 6 Co at 3.05 Å", "In": "4 Co at 2.64 Å, 4 Ni at 2.64 Å and 6 Ti at 3.05 Å"}, "lowest_mixture_of_other_formulas": [{"formula": "Ti3Co4In", "space_group": "R-3m", "share_of_atoms": 0.5, "formation_energy_eV_per_atom": -0.358, "structure_is_by_analogy": true}, {"formula": "Ni2In3", "space_group": "P-3m1", "share_of_atoms": 0.29, "formation_energy_eV_per_atom": -0.223, "structure_is_from": "the Materials Project"}, {"formula": "TiNi3", "space_group": "P6_3/mmc", "share_of_atoms": 0.143, "formation_energy_eV_per_atom": -0.465, "structure_is_from": "the Materials Project"}, {"formula": "Ti2Ni2In", "space_group": "P4_2/mnm", "share_of_atoms": 0.067, "formation_energy_eV_per_atom": -0.444, "structure_is_from": "the Materials Project"}], "energy_above_that_mixture_meV_per_atom": 10}, "notes_on_the_results": {"notes": ["The formation energy is relative to ω-Ti (lower in r²SCAN than its usual form), ferromagnetic fcc Co (lower in r²SCAN than its usual form), ferromagnetic fcc Ni and tetragonal In.", "Its electrons could fill whole bands, but these overlap the next by at least 1.08 eV."]}, "run_times": {"relaxation_and_ground_state": ["The learned potential PET-OMat, first guess at the structure, which DFT may not use (4 atoms): 12 s on 4 vCPUs (AMD EPYC).", "r²SCAN single point, 9 runs: from 5 s (4 atoms, 8×8×8 k-mesh, light settings) to 33 s (16 atoms, 128 k-points, spin-polarised, light settings) on 4 vCPUs (AMD EPYC), summing to 2.1 min.", "r²SCAN single point, 2 runs (spin-polarised): 27 s (8 atoms, 2,048 k-points) and 47 s (16 atoms, 1,024 k-points) on 16 vCPUs (AMD EPYC).", "r²SCAN relaxation (4 atoms, 9×9×9 k-mesh, spin-polarised, 5 steps): 11 s on 4 vCPUs (AMD EPYC).", "r²SCAN relaxation, 3 runs (spin-polarised): from 13 s (4 atoms, 16×16×16 k-mesh, 2 steps) to 42 s (8 atoms, 2,048 k-points, 4 steps) on 16 vCPUs (AMD EPYC), summing to 89 s.", "r²SCAN single point with band energies, 3 runs (4 atoms, 16×16×16 k-mesh, spin-polarised): from 22 s (bands at 6 k-points) to 29 s (bands at 132 k-points) on 4 vCPUs (AMD EPYC), summing to 76 s.", "Together these used 58 vCPU-minutes."]}}